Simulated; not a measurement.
{"formula": "NdVO4", "space_group": "I4_1/amd", "property": "relaxed structure and ground state", "method": {"name": "HSEsol", "program": "our DFT code", "in_general": "The crystal is relaxed with density functional theory in our DFT code, a plane-wave PAW code, using HSEsol, a hybrid of PBEsol with a quarter of exact exchange at short range, with spin. DFT starts from a learned potential's guess (PET-MAD or PET-OMat) where that lies near the starting structure, and from the starting structure too where the guess goes far. A few collinear magnetic orders are tried wherever a moment survives, and the relaxation keeps the starting symmetry unless such an order lowers it. All this is at 0 K, for perfectly ordered crystals, without zero-point energy, spin–orbit coupling, a Hubbard U or long-range dispersion forces. Here r²SCAN relaxes each crystal first and searches its magnetic orders. HSEsol then relaxes it again on a coarser k-mesh, and its energy is corrected to the usual mesh by the change that r²SCAN shows between the two. In HSE06, where we tested it, that leaves an error of about 2 meV per atom in an insulator, and up to 20 in a metal. Where both functionals give a crystal no moments and a gap of over 0.15 eV, and r²SCAN shows that the coarser mesh displaces its structure, that is corrected in the same way.", "caveats": ["Holding 4f in the core can leave false steps in formation energy against La and Lu, which keep it in the valence. We haven't measured them in HSEsol. A frozen 4f shell overstates the lanthanides' contraction. In our r²SCAN tests against measured cells, insulators' volumes were typically 2% too large with Pr or Nd and 1 to 2% too small with Dy to Tm, against 0.5% too large with Y, La or Lu.", "HSEsol keeps HSE06's screening length, which HSE06's authors chose partly by its agreement with 13 solids' measured band gaps, and this crystal may have been among them.", "Our PAW files hold the 4f electrons of Nd in the core, as those of a trivalent ion, so its 4f moments and levels are left out unless a method treats that shell by name."]}, "notes": ["Nd is calculated as trivalent, with its 4f electrons held in the core, so their moment and levels are left out. Its PAW file is pslibrary's, regenerated by Quantum ESPRESSO 7.5's atomic code with an added f projector that was set by agreement with VASP.", "Holding 4f in the core can leave false steps in formation energy against La and Lu, which keep it in the valence. We haven't measured them in HSEsol. A frozen 4f shell overstates the lanthanides' contraction. In our r²SCAN tests against measured cells, insulators' volumes were typically 2% too large with Pr or Nd and 1 to 2% too small with Dy to Tm, against 0.5% too large with Y, La or Lu."], "structure": {"origin_choice": 2, "cell": {"a": 7.297, "c": 6.367}, "sites": [["Nd", "4a", 0, 0.75, 0.125], ["V", "4b", 0, 0.25, 0.375], ["O", "16h", 0, 0.0713, 0.2063]], "relaxed_in": "HSEsol", "starting_structure": "a measured one from the Crystallography Open Database", "before_relaxation": {"space_group": "I4_1/amd", "origin_choice": 2, "cell": {"a": 7.33, "c": 6.43}, "sites": [["Nd", "4a", 0, 0.75, 0.125], ["V", "4b", 0, 0.25, 0.375], ["O", "16h", 0, 0.06, 0.225]]}}, "values": {"volume_Å3_per_atom": 14.12, "density_g_per_cm3": 5.08, "formation_energy_eV_per_atom": -3.166, "band_gap_eV": 4.6, "least_direct_gap_eV": 4.6, "magnetic_order_without_4f_moments": "none"}, "measured": ["Measured at an unlisted temperature: a = 7.330 Å and c = 6.430 Å (Milligan and Vernon, Journal of Physical Chemistry 56, 145, 1952; COD 1527827). The relaxed volume is 1.9% smaller. In the measured cell, the relaxed fractional coordinates put every atom within 0.15 Å of its measured place."], "notes_on_the_results": {"notes": ["Relaxed NdVO₄: space group I4_1/amd, 12 atoms in the primitive cell, 14.12 Å³ per atom, 5.08 g/cm³", "Neighbours: Nd has 8 O (4 at 2.40 and 4 at 2.48 Å) [distorted NdO₈ triangular dodecahedron]. V has 4 O at 1.69 Å [VO₄ tetrahedron, angles 101 to 114°]. O has 1 V at 1.69 Å and 2 Nd at 2.40 and 2.48 Å. The shortest Nd–V distance is 3.18 Å, Nd–Nd 3.98 Å and V–V 3.98 Å.", "DFT ends in this structure both from the starting structure and from a learned potential's guess.", "Formation energy: −3.166 eV per atom, from double hcp Nd (space group P6_3/mmc), bcc V (space group Im-3m, ferromagnetic in the lowest state that our search found in HSEsol, unlike the real metal) and O₂ molecules.", "Magnetism: no moments. Nd's 4f moment is left out, since its 4f electrons are held in the core.", "r²SCAN had relaxed the crystal to 14.54 Å³ per atom.", "Band gap (HSEsol): 4.60 eV, direct, at Γ. On this structure r²SCAN's gap is 3.51 eV, and direct."]}, "run_times": {"this_calculation": ["The learned potential PET-OMat, first guess at the structure, which DFT may not use (12 atoms): 9 s on 4 vCPUs (AMD EPYC).", "Our DFT code, r²SCAN single point, 5 runs (12 atoms): from 6 s (3×3×3 k-mesh) to 11 s (6×6×6 k-mesh) on 4 vCPUs (AMD EPYC), summing to 40 s.", "Our DFT code, r²SCAN relaxation, 2 runs (12 atoms, 6 steps): 8 s (45 k-points) and 8 s (32 k-points) on 4 vCPUs (AMD EPYC).", "Our DFT code, HSEsol relaxation (12 atoms, 3×3×3 k-mesh, 6 steps): 2.6 min on 16 vCPUs (AMD EPYC).", "Our DFT code, r²SCAN single point with band energies, 3 runs (12 atoms, 4×4×4 k-mesh): from 4 s (bands at 10 k-points) to 7 s (bands at 60 k-points) on 4 vCPUs (AMD EPYC), summing to 17 s.", "Our DFT code, HSEsol single point with band energies (12 atoms, 3×3×3 k-mesh, bands at 3 k-points): 20 s on 16 vCPUs (AMD EPYC).", "Together these used 53 vCPU-minutes."]}}